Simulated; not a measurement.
{"fragment": "AlBrCl", "formula": "AlBrCl", "face": "Al₃Sc(111)", "about": "Part of a network of reactions for the thermal atomic layer deposition of Al3Sc on itself. The slab was cut from the crystal at rev-vdW-DF2's lattice (a = 4.094 Å), and is 7.3 Å thick, with its lowest 50% of atoms held and Al and Sc outermost. In rev-vdW-DF2 it had the lowest surface energy of 9 endings of 5 low-index faces that aren't polar, each in its smallest cell, at chemical potentials midway between those of the film's equilibria with its two neighbouring solids. In rev-vdW-DF2's tests of this slab with Cl, CO and an adatom, a finer k-mesh than the energies' moved an energy of adsorption by up to 0.03 eV (2.3%), a wider cell (where the site was the same) by 0.04 eV (2.8%), and more held layers by 0.11 eV (7.6%), where the percentages are of those energies' mean size.", "method": "Plane-wave PAW DFT. rev-vdW-DF2 made the structures and vibrations, from starts that learned potentials proposed, and r²SCAN+rVV10, optB88-vdW and RPBE are single points on those structures. optB88-vdW is close kin to rev-vdW-DF2, so their agreement shows little, and RPBE has no dispersion, so it binds large fragments too weakly. A star marks what is adsorbed. Each fragment is alone in its cell on a clean face, where a film that grows is crowded and rough. Energies are electronic, with no zero-point energy unless they say so. The slab is Al48Sc16, with its lowest 32 atoms held, in a cell of 1.16 nm² by 25 Å, with a dipole correction. Its k-mesh is 2×2 shifted for structures and 3×3 shifted for energies, which are extrapolated from a Gaussian smearing of 0.2 eV. Each energy had a search for lower electronic states. rev-vdW-DF2's also tested for a magnet, and the other methods have spin only where it found one. Free molecules and solids were relaxed in rev-vdW-DF2 too, in cells and meshes of their own, and each method has one cutoff for them and the slab. Atoms count as bonded within 1.22 times the sum of their covalent radii plus 0.1 Å, and hollows of different stacking aren't told apart. Wavenumbers are with the slab held still, so by the reduced mass the stretch of a bond to one of its atoms is too low, by up to about half where that atom is much the lighter.", "search": "The learned potential PET-MAD relaxed 112 starts, which were made by docking it at random sites. It then tried 64 changes to the lowest. Another learned potential relaxed 144 more starts. DFT relaxed 5 of the proposed structures.", "known_errors": ["Against 9 binding energies of H, O and small molecules on Ru, Rh and Ir, derived from measurements, the mean absolute error was 0.33 eV (29% of the mean size) in rev-vdW-DF2, 0.49 (43%) in r²SCAN+rVV10, 0.33 (29%) in optB88-vdW and 0.29 (25%) in RPBE. In rev-vdW-DF2, all of them were too strong. RPBE's error is mostly that of NH₃ and two alkanes, which it binds too weakly or not at all. In rev-vdW-DF2, 7 differences between them of over 0.2 eV (0.61 on average) were 25% off, and 100% had the right sign. So rev-vdW-DF2 missed our pass mark (0.2 eV and 25%, with differences under 50% off and 85% right in sign). Trends between faces are barely tested. No measured case had a halogen, a precursor or a large ligand, or was on Mo or a compound.", "In all 26 whole reactions that were checked against tabulated enthalpies (of metal halides, carbonyls and RuO₄), all four methods put the way from the gaseous precursor to the film too far uphill, by a mean 1.6 to 1.9 eV a molecule (47% to 57% of the mean size). Their spread doesn't show this error, and how it's shared among the steps is unknown.", "A random 75 early fragments were searched again, about three times as hard and from another seed. In rev-vdW-DF2 that found a state over 0.1 eV lower (3% of a mean formation energy) in 6 of them, by at most 0.8 eV. The larger ones among them had had about 50 to 65 starts on PET-MAD, where later ones have 112."], "first_starts_that_became_something_else_on_PET-MAD": {"AlCl* + Br*": 5, "AlBr* + Cl*": 3, "Al* + Br* + Cl*": 1}, "formation_energy_eV": {"reaction": "Al(solid) + HBr(g) + HCl(g) → AlBrCl* + H2(g)", "rev-vdW-DF2": -3.33, "r²SCAN+rVV10": -3.46, "optB88-vdW": -3.56, "RPBE": -2.73, "range": "0.83 eV, 25% of their mean size (0.23 eV without RPBE)", "signs": "agree"}, "in_rev-vdW-DF2": {"bonded": "Al to 2 Al and 1 Sc; Br to 1 Sc", "bonds_to_the_slab_Å": {"Al1–Al(s)": [2.66, 2.66], "Al1–Sc(s)": [2.96], "Br2–Sc(s)": [2.81]}, "own_bonds_Å": {"Al1–Br2": 2.42, "Al1–Cl3": 2.12}, "bader_charge_e": -0.58, "bader_charges_e": {"Al1": 1.0, "Br2": -0.76, "Cl3": -0.81}, "work_function_eV": {"clean": 4.43, "with_it": 4.91}, "d_band_centre_of_the_bonded_atoms_when_clean_eV": 1.95, "largest_move_of_a_slab_atom_Å": 0.2, "wavenumbers_cm-1": "33 42 42 73 99 143 163 283 511", "poses_and_their_eV_above_it_on_the_structures_mesh": [["Al to 2 Al and 1 Sc; Br to 1 Sc", 0.0], ["Al to 2 Al and 1 Sc; Cl to 1 Sc", 0.03], ["Al to 2 Al and 1 Sc; Br to 1 Sc", 0.04], ["Al to 2 Al and 1 Sc; Cl to 1 Sc", 0.05]], "structure_Å": "Al1 0.00 0.00 2.02; Br2 1.98 -1.15 2.80; Cl3 -1.14 0.66 3.68; Sc(s) 1.88 -1.09 0.00; Al(s) -1.06 -1.19 -0.11; Al(s) 0.50 1.51 -0.11"}, "run_times": ["a search for a fragment's poses with the learned potential PET-MAD (67 atoms): 282 s on 16 vCPUs (AMD EPYC).", "relaxations with a learned potential, and not DFT (67 atoms): 18 s on one shared H100.", "rev-vdW-DF2 relaxation of a slab, 6 runs (64 to 67 atoms): 17 to 75 s each on 16 vCPUs (AMD EPYC).", "rev-vdW-DF2 single point on a slab, with a search for lower electronic states, 4 runs (64 to 67 atoms): 14 to 140 s each on 16 vCPUs (AMD EPYC).", "r²SCAN+rVV10 single point on a slab, with a search for lower electronic states, 2 runs (64 to 67 atoms): 59 to 67 s each on 16 vCPUs (AMD EPYC).", "optB88-vdW single point on a slab, with a search for lower electronic states, 2 runs (64 to 67 atoms): 23 to 26 s each on 16 vCPUs (AMD EPYC).", "RPBE single point on a slab, with a search for lower electronic states, 2 runs (64 to 67 atoms): 12 to 20 s each on 16 vCPUs (AMD EPYC).", "rev-vdW-DF2 force constants of an adsorbate by finite differences in the DFT code (67 atoms): 172 s on 16 vCPUs (AMD EPYC)."]}